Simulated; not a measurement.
{"formula": "La2O3", "space_group": "P-3m1", "property": "point defect", "of": {"defect": "S on O's site", "site": ["O", "1a", 0, 0, 0]}, "method": {"name": "r²SCAN supercell at one k-point, searched from several starting structures in PBEsol, corrected for its size, and set against HSE06's band edges, with the energies of the states that are stable or nearly so from a larger supercell of 120 atoms", "program": "VASP 6.6.1, with our DFT code for the band edges and the permittivity, and pydefect 0.10.1 for the correction", "known_error": "This sort of defect wasn't checked systematically, but donors' levels deeper than 0.1 eV were 0.4 eV from measured ones on average, and anion vacancies' 0.6 eV; formation energies were 0.5 eV off for Schottky and Frenkel pairs, nearly all in halides, and a like calculation of neutral oxygen vacancies was 0.8 eV off; those tests had no larger supercell."}, "notes": ["O₂ is taken as no richer than at 1000 K and 1 bar, and all else is at 0 K.", "The remaining notes are on the crystal's structure and ground state.", "The gap in r²SCAN is typically 20 to 30% too narrow, by our tests."], "caution": "Some of these results are doubtful; see the notes after them.", "values": {"host_band_gap_eV": 5.29, "stable_charges": [0], "further_charges_may_be_stable": true, "transition_levels": [], "formation_energy_with_fermi_level_at_valence_band_top_eV": {"0": 1.09, "-1": 6.41, "-2": 11.77}, "formation_energy_with_fermi_level_in_mid_gap_eV": 1.09, "growth_for_these_energies": {"favours_the_defect": "most", "chemical_potentials_from_elements_at_0_K_eV": {"S": -1.22, "O": -2.33}, "in_equilibrium_with": ["solid La₂O₂S from the Materials Project"]}}, "structure": {"cell": {"a": 3.935, "c": 6.126}, "sites": [["La", "2d", "1/3", "2/3", 0.2461], ["O", "1a", 0, 0, 0], ["O", "2d", "1/3", "2/3", 0.6461]], "relaxed_in": "r²SCAN", "starting_structure": "a calculated one from the Materials Project"}, "ground_state": {"method": "r²SCAN", "program": "our DFT code", "energy_above_hull_meV_per_atom": 0, "magnetic_order": "none"}, "notes_on_the_results": {"notes": ["Charges from +4 to −2 were calculated, in a supercell of 60 atoms whose images lie 10.0 Å apart. There, at one mean-value k-point, away from Γ, VASP relaxed 58 defect structures with PBEsol, and then, with r²SCAN, the best at each charge that the defect held. A relaxation stops, often at its first step in the second functional, once it is predicted to gain under 4 meV more in the first or 8 meV in the second, and that gain is counted. One that runs out of steps may have up to 50 meV left. The size correction (after Kumagai and Oba) uses a static permittivity of 26 to 27 by axis. Each of two sites of O had its own search through the charges. The numbers here are for the site O1, on which the defect costs least in r²SCAN, to within 0.1 eV, in mid-gap.", "Aligned by the mean electrostatic potential, HSE06's valence-band top lies 0.69 eV below r²SCAN's, and its conduction-band bottom 0.36 eV above r²SCAN's, whose gap is 4.24 eV with the supercell's settings. Unless it is said below, a deep level stays put while those edges move, so its depth changes by that edge's shift.", "With r²SCAN, VASP also relaxed the states that are stable or nearly so in a larger supercell, of 120 atoms whose images lie 13.6 Å apart, and corrected them likewise. That changed their energies by +0.09 eV at +2, +0.04 eV at +1, +0.05 eV at +1 with the hole trapped, −0.01 eV at 0, −0.06 eV at −1 and +0.08 eV at −2. The results include those changes, while the structures and any other state's energy are the first cell's. Counting from the valence-band top, the first cell alone gave (+2/0) at 1.18 eV. Not all of that is settled.", "No negative state was found to be stable in the gap (though the crossing (0/−1) lies only 0.03 eV inside the conduction band).", "At a charge of 0, it has 6 La at 2.86 Å and 6 O at 3.19 Å, where O had 6 La at 2.73 Å and 6 O at 3.14 Å. At a charge of +2, it has 6 O at 1.71 to 3.19 Å and 4 La at 2.85 to 2.93 Å, where O had 6 La at 2.73 Å and 6 O at 3.14 Å (of which 2 La are now 2.98 to 3.01 Å away), and one O atom has moved 1.5 Å towards the defect's site.", "Much of the conduction-band bottom lies on La, whose 4f levels r²SCAN misplaces, so the defect's levels are less sure than usual.", "The levels on the other site are only for information, and are from r²SCAN's energies in the first supercell, counted from HSE06's valence-band top. On O2 it costs 1.64 eV more in mid-gap, and has (+4/0) at 1.71 eV; (0/−1) at 4.75 eV.", "These further numbers aren't settled. A state at a charge of +3 isn't counted, since this method can't put a further, loosely held hole on the same footing as the trapped first one. If it is counted, then by r²SCAN's own states, at +4, +3, +2, +1, 0, −1 and −2, without the trapped one, (+3/+2) lies 0.64 eV above the valence-band top. The distortion that traps the hole costs 0.67 eV, so that its light would peak at 4.01 eV.", "At a charge of +2, but for the move of the valence-band top to HSE06's, holes are bound hardly more deeply than in the perfect crystal, if at all, and may lie on the host. So that charge isn't counted. Whether a charge more positive than 0 is stable isn't known, since that turns on an energy that this method can't give.", "These numbers aren't settled, and are only for information. With the Fermi level at the valence-band top, the formation energy came out at −1.18 eV at a charge of +2 and 0.48 eV at +1. Counted from the valence-band top, the runs put the level (+2/0) at 1.13 eV.", "At a charge of −1 and −2, where it isn't stable, the last carriers may be the band's own, which only so small a cell holds near the defect. An electron that might trap itself beside it wasn't sought. Only the nearest neighbours are listed, so longer bonds may be left out. An element's sites are numbered in the order in which the structure lists them. HSE06 often makes so wide a gap too narrow, by a few tenths of an eV or, in the widest, by over 2 eV, so levels may lie further from one edge or both than is given, and one just inside the true gap may be missed. The edges' error also passes into the formation energies of charged states, and of those with a shallow or localised carrier."]}, "run_times": {"this_property": ["Our DFT code, r²SCAN single point (5 atoms, 144 k-points): 5 s on 4 vCPUs (AMD EPYC).", "Our DFT code, HSE06 single point with band energies (5 atoms, 75 k-points, bands at 7 k-points): 27 s on 16 vCPUs (AMD EPYC).", "Our DFT code, r²SCAN single point with band energies (5 atoms, 288 k-points, bands at 4 k-points): 5 s on 4 vCPUs (AMD EPYC).", "Our DFT code, r²SCAN DFPT Γ-point phonons, permittivity and Born charges with their ground state (5 atoms, 144 k-points, further k-points of its own for the field's response): 17 s on 4 vCPUs (AMD EPYC).", "pydefect, finite-size charge corrections, 76 runs: 2 to 6 s each on 4 vCPUs, summing to 2.9 min.", "Its runs, timed or not, include those on the perfect crystal, and any on an element, but not those behind its hull of competing phases."]}}